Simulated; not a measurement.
{"formula": "C12H22O4Pb", "space_group": "P-1", "property": "refractive index and optical absorption", "method": {"name": "r²SCAN with spin–orbit coupling, by independent particles, with the shift that would give HSE06's gap without the coupling, and without excitons, local fields or phonons", "program": "dft", "known_error": "In our tests it missed 15 measured gaps of compounds of Tl, Pb or Bi by 0.4 eV on average, mostly too low, and eight refractive indices were 4% too high."}, "notes": ["Each transition is smeared by 0.1 eV, which limits how well an onset is placed.", "Local fields would lower the index and the absorption most for light polarised perpendicular to its layers. In our tests on four layered semiconductors, that index less the one within the layers was 0.2 to 0.6 too high, so a large birefringence may be half the real one, and a small one many times too small or of the wrong sign.", "The remaining notes are on the crystal's structure and ground state.", "The gap in r²SCAN+rVV10 is typically 20 to 30% too narrow, by our tests.", "With spin–orbit coupling a gap in r²SCAN+rVV10 is usually too narrow, so it needn't be nearer the real one than the gap without."], "structure": {"cell": {"a": 4.591, "b": 7.131, "c": 20.38, "alpha": 86.55, "beta": 85.18, "gamma": 89.7}, "sites": [["Pb", "2i", 0.2207, 0.2521, 0.4647], ["H", "2i", 0.05, 0.4367, 0.2256], ["H", "2i", 0.0311, 0.3067, -0.0074], ["H", "2i", 0.111, 0.4504, 0.099], ["H", "2i", 0.1867, 0.8708, 0.9638], ["H", "2i", 0.1269, 0.6909, 0.301], ["H", "2i", 0.1873, 0.208, 0.2261], ["H", "2i", 0.1577, 0.7205, 0.1744], ["H", "2i", 0.2302, 0.8895, 0.8371], ["H", "2i", 0.2343, 0.2175, 0.0999], ["H", "2i", 0.2808, 0.9114, 0.7123], ["H", "2i", 0.2473, 0.9256, 0.2993], ["H", "2i", 0.3073, 0.6355, 0.9659], ["H", "2i", 0.2421, 0.1537, 0.8908], ["H", "2i", 0.2935, 0.9493, 0.1742], ["H", "2i", 0.2844, 0.1714, 0.7651], ["H", "2i", 0.3611, 0.6588, 0.8387], ["H", "2i", 0.3376, 0.1679, 0.6369], ["H", "2i", 0.4228, 0.6867, 0.7127], ["H", "2i", 0.4436, 0.8158, 0.0666], ["H", "2i", 0.3946, 0.379, 0.8929], ["H", "2i", 0.4306, 0.4094, 0.6392], ["H", "2i", 0.4222, 0.4, 0.7645], ["C", "2i", 0.0155, 0.7107, 0.7749], ["C", "2i", 0.0366, 0.3043, 0.0994], ["C", "2i", 0.0864, 0.736, 0.6494], ["C", "2i", 0.1141, 0.7252, 0.963], ["C", "2i", 0.16, 0.7425, 0.8378], ["C", "2i", 0.216, 0.7635, 0.7135], ["C", "2i", 0.2774, 0.7514, 0.4224], ["C", "2i", 0.3221, 0.7794, 0.2991], ["C", "2i", 0.3602, 0.8015, 0.1737], ["C", "2i", 0.4485, 0.2302, 0.8894], ["C", "2i", 0.4816, 0.7331, 0.3611], ["C", "2i", 0.5121, 0.7481, 0.2358], ["O", "2i", 0.1721, 0.9099, 0.4348], ["O", "2i", 0.1705, 0.3269, 0.3495], ["O", "2i", 0.2106, 0.6066, 0.4602], ["O", "2i", 0.2324, 0.7796, 0.5949]], "relaxed_in": "r²SCAN+rVV10", "starting_structure": "a measured one from the Crystallography Open Database"}, "values": {"refractive_index_at_long_wavelengths": 1.66, "electronic_permittivity": 2.74, "refractive_index_at_589_nm": 1.68, "refractive_index_at_589_nm_by_polarisation": {"at 34° from a": 1.66, "at 37° from b": 1.67, "at 43° from c": 1.7}, "birefringence_at_long_wavelengths": 0.034, "birefringence_at_589_nm": 0.037, "abbe_number": 44, "onset_of_direct_absorption_at_1_per_μm_eV": 5.37, "onset_above_band_gap_eV": 0.07, "onset_of_direct_absorption_at_10_per_μm_eV": 5.54, "direct_absorption_at_589_nm_per_μm": 0, "efficiency_of_an_ideal_solar_cell_0.5_μm_thick_by_direct_absorption_percent": 0.0}, "ground_state": {"method": "r²SCAN+rVV10", "program": "dft", "energy_above_hull_meV_per_atom": 56, "magnetic_order": "none"}, "notes_on_the_results": {"notes": ["Every transition is moved up by 0.96 eV, which without the coupling would make the least direct gap 5.75 eV, as in HSE06. The coupling narrows r²SCAN's least direct gap by 0.38 eV, to 4.42 eV, which the shift makes 5.37 eV. It narrows r²SCAN's band gap by 0.28 eV, and the same change turns the 5.58 eV in HSE06 into 5.30 eV.", "The polarisations' onsets lie close together: their spread, from where one reaches 1 per μm to where all do, is 0.03 eV.", "Up to 12 eV, the mean ε₂, smoothed by 0.1 eV, has peaks of 1.1 at 5.7 eV, 1.3 at 6.5 eV, 1.6 at 7.8 eV and 2.1 at 9.8 eV.", "Without the coupling, by the same functional and shift, absorption would reach 1 per μm at 5.75 eV, which is 0.17 eV above its band gap of 5.58 eV; the spread between polarisations would be 0.19 eV; the index at 589 nm would be 1.67; the Abbe number would be 48.2; a film's efficiency would be 0.0%."]}, "run_times": {"this_property": ["r²SCAN single point, 2 runs (78 atoms): 16 s (18 k-points) and 26 s (64 k-points) on 16 vCPUs (AMD EPYC).", "r²SCAN single point with band energies, 2 runs (78 atoms, 18 k-points): 17 s (bands at 43 k-points) and 26 s (bands at 65 k-points) on 16 vCPUs (AMD EPYC).", "HSE06 single point with band energies (78 atoms, 12 k-points, bands at 7 k-points): 40 s on 32 vCPUs (AMD EPYC).", "r²SCAN+SOC single point with band energies (78 atoms, 18 k-points, with a search for the band edges over many further k-points): 35 s on 16 vCPUs (AMD EPYC).", "r²SCAN+SOC single point with independent-particle optics (78 atoms, 18 k-points, 144-point k-mesh for the optics, 344 empty bands): 68 min on 32 vCPUs (AMD EPYC).", "r²SCAN single point with independent-particle optics, 2 runs (78 atoms, 172 empty bands): 6.7 min (18 k-points, 144-point k-mesh for the optics) and 11 min (30 k-points, k·p interpolation between the k-points) on 16 vCPUs (AMD EPYC).", "Together these used 42 vCPU-hours."]}}